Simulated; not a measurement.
{"step": "CHNH2* → CNH2* + H*", "face": "RuAl(110)", "about": "Part of a network of reactions for the thermal atomic layer deposition of RuAl on itself. The slab was cut from the crystal at rev-vdW-DF2's lattice (a = 2.993 Å), and is 6.3 Å thick, with its lowest 50% of atoms held and Al and Ru outermost. In rev-vdW-DF2 its surface energy is 42% above that of the lowest face that was tried, (100), at chemical potentials midway between those of the film's equilibria with its two neighbouring solids. In rev-vdW-DF2's tests of this slab with Cl, CO and an adatom, a finer k-mesh than the energies' moved an energy of adsorption by up to 0.007 eV (0.4%), a wider cell (where the site was the same) by 0.01 eV (0.6%), and more held layers by 0.05 eV (2.7%), where the percentages are of those energies' mean size. The clean slab has no moment in rev-vdW-DF2, but r²SCAN+rVV10 has a magnetic state that is 1 meV an atom lower, which isn't used.", "method": "Plane-wave PAW DFT in our DFT code. rev-vdW-DF2 made the structures and vibrations, from starts that learned potentials proposed, and r²SCAN+rVV10, optB88-vdW and RPBE are single points on those structures. optB88-vdW is close kin to rev-vdW-DF2, so their agreement shows little, and RPBE has no dispersion, so it binds large fragments too weakly. A star marks what is adsorbed. Each fragment is alone in its cell on a clean face, where a film that grows is crowded and rough. Energies are electronic, with no zero-point energy unless they say so. The slab is Al32Ru32, with its lowest 32 atoms held, in a cell of 1.01 nm² by 22.5 Å, with a dipole correction. Its k-mesh is 2×2 shifted for structures and 3×3 for energies, which are extrapolated from a Gaussian smearing of 0.2 eV. Each energy had a search for lower electronic states. rev-vdW-DF2's also tested for a magnet, and the other methods have spin only where it found one. Wavenumbers are with the slab held still, so by the reduced mass the stretch of a bond to one of its atoms is too low, by up to about half where that atom is much the lighter. Reactants and products are each at their lowest found, and apart, from runs that aren't among those timed here. Atoms count as bonded within 1.22 times the sum of their covalent radii plus 0.1 Å, and hollows of different stacking aren't told apart.", "search": "The learned potential PET-MAD began 18 scans and 40 guesses with the bonds half made, and refined the lowest, which it also tried at 24 other places. Another learned potential climbed from 32 copies of the lowest tops. DFT tried 2 of the lowest paths, and a lower one may exist. Moves between sites and conformers are taken to be faster than the step. One calculator jumped between all these structures, which is the likely cause of any warning on its trajectory's energy.", "known_errors": ["Against 15 barriers of small molecules on Ru, Rh, Ir and NiAl, derived from measurements (three are those of functionals that match molecular beams, one of them RPBE), the mean absolute error was 0.41 eV (46% of the mean size) in rev-vdW-DF2, 0.50 (55%) in r²SCAN+rVV10, 0.35 (39%) in optB88-vdW and 0.16 (18%) in RPBE. On average rev-vdW-DF2 put the 7 from the gas 0.56 eV (77%) too low, the 5 splittings on the surface 0.29 eV (31%) too low and the 3 recombinations 0.28 eV (22%) too high. In rev-vdW-DF2, 29 differences between them of over 0.2 eV (0.87 on average) were 58% off, and 86% had the right sign. So rev-vdW-DF2 missed our pass mark (0.2 eV and 25%, with differences under 50% off and 85% right in sign). RPBE met it. Trends between faces are barely tested. No measured case had a halogen, a precursor or a large ligand, or was on Mo or a silicide.", "A random 162 steps were searched again on PET-MAD alone, about three times as hard and from another seed. In rev-vdW-DF2 its top was over 0.1 eV lower (about 14% of a typical barrier) in 24, and that much higher in 11. Only 10 of the lower ones were converged saddles that lead to the products, and those were at most 0.5 eV lower.", "As a test of the program alone, VASP made r²SCAN+rVV10 single points on the same structures for 1099 steps of smaller fragments without spin. Its barriers differed from our DFT code's by a mean 0.004 eV (0.6% of their mean size), and by at most 0.03."], "outcome": "The top is a saddle that was converged on DFT's forces, with a negative curvature along its mode. DFT relaxations from its two sides gave the structures before and after it. Those could stop at 0.05 eV/Å, so either may be a shelf and no true minimum.", "top_above_the_reactants_eV": {"rev-vdW-DF2": 0.33, "r²SCAN+rVV10": 0.36, "optB88-vdW": 0.39, "RPBE": 0.3, "range": "0.09 eV, 26% of their mean size (0.06 eV without RPBE)"}, "reaction_energy_eV": {"rev-vdW-DF2": -0.74, "r²SCAN+rVV10": -0.85, "optB88-vdW": -0.67, "RPBE": -0.81, "range": "0.18 eV, 23% of their mean size (0.18 eV without RPBE)", "signs": "agree"}, "rates": {"about": "By transition-state theory, at kT/h over the highest in free energy of the top and the two sides, with no tunnelling, diffusion or count of equivalent paths. Where two fragments meet, a constant is per site, and is to be multiplied by both coverages. The adsorbate's atoms vibrate harmonically on a rigid slab, with imaginary modes and those under 50 cm⁻¹ raised to that, which understates the entropy of what is loosely bound.", "°C": [200, 300, 400], "forward": {"rev-vdW-DF2_zero_point_change_to_the_top_eV": -0.08, "rev-vdW-DF2_prefactor_over_the_top_at_300_°C_per_s": "1.0e+13", "log10_rate_constant_per_s": {"rev-vdW-DF2": [10.3, 10.8, 11.2], "r²SCAN+rVV10": [10.0, 10.6, 11.0], "optB88-vdW": [9.7, 10.3, 10.8], "RPBE": [10.6, 11.1, 11.4], "range": [0.9, 0.8, 0.6], "range_without_RPBE": [0.6, 0.5, 0.4]}}, "backward": {"rev-vdW-DF2_zero_point_change_to_the_top_eV": 0.05, "rev-vdW-DF2_prefactor_over_the_top_at_300_°C_per_s": "1.7e+12", "log10_rate_constant_per_s": {"rev-vdW-DF2": [0.2, 2.3, 3.8], "r²SCAN+rVV10": [-1.2, 1.1, 2.8], "optB88-vdW": [0.4, 2.5, 3.9], "RPBE": [-0.2, 2.0, 3.5], "range": [1.6, 1.4, 1.1], "range_without_RPBE": [1.6, 1.4, 1.1]}}}, "in_rev-vdW-DF2": {"apart": {"CHNH2*": "C to 1 Al and 2 Ru; N to 1 Al", "CNH2*": "C to 1 Al and 2 Ru", "H*": "H to 2 Ru"}, "along_the_path": {"before": {"eV_against_the_top_on_the_structures_mesh": -0.3, "parting_C1–H2_Å": 1.11, "bonded": "C to 1 Al and 2 Ru; N to 1 Al"}, "top": {"eV_against_the_top_on_the_structures_mesh": 0.0, "parting_C1–H2_Å": 1.2, "bonded": "C to 1 Al and 2 Ru; H to 1 Ru; N to 1 Al"}, "after": {"eV_against_the_top_on_the_structures_mesh": -1.12, "parting_C1–H2_Å": 2.96, "bonded": "C to 2 Ru; H to 2 Ru"}}, "at_the_top": {"bonds_to_the_slab_Å": {"C1–Ru(s)": [2.0, 2.08], "C1–Al(s)": [2.3], "H2–Ru(s)": [1.89], "N3–Al(s)": [2.5]}, "own_bonds_Å": {"C1–H2": 1.2, "C1–N3": 1.41, "N3–H4": 1.02, "N3–H5": 1.02}, "bader_charge_e": -0.47, "bader_charges_e": {"C1": -0.13, "H2": -0.01, "N3": -1.11, "H4": 0.39, "H5": 0.4}, "work_function_eV": {"clean": 4.91, "with_it": 4.2}, "d_band_centre_of_the_bonded_atoms_when_clean_eV": -0.83, "largest_move_of_a_slab_atom_Å": 0.13, "wavenumbers_cm-1": "133i 166 240 320 435 459 494 658 1052 1121 1246 1550 2008 3368 3491", "structure_Å": "C1 0.00 0.00 1.43; H2 -0.11 1.14 1.81; N3 0.79 -0.70 2.36; H4 1.33 -0.17 3.05; H5 0.44 -1.60 2.69; Al(s) 1.49 -0.98 -0.02; Ru(s) 0.53 1.47 0.07; Ru(s) -1.19 -0.90 0.10"}}, "run_times": ["a search for a fragment's poses with the learned potential PET-MAD (69 atoms): 166 s on 16 vCPUs (Intel Xeon).", "a search for a step's saddles with the learned potential PET-MAD (69 atoms): 850 s on 16 vCPUs (Intel Xeon).", "rev-vdW-DF2 search for a saddle and its ends in our DFT code, with the learned potential PET-MAD choosing the steps (69 atoms): 467 s on 16 vCPUs (AMD EPYC).", "rev-vdW-DF2 relaxation of a slab in our DFT code (64 atoms): 22 s on 16 vCPUs (AMD EPYC).", "rev-vdW-DF2 single point on a slab in our DFT code, with a search for lower electronic states, 3 runs (64 to 69 atoms): 40 to 566 s each on 16 vCPUs (Intel Xeon).", "r²SCAN+rVV10 single point on a slab in our DFT code, with a search for lower electronic states, 2 runs (64 to 69 atoms): 60 to 153 s each on 16 vCPUs (AMD EPYC, Intel Xeon).", "optB88-vdW single point on a slab in our DFT code, with a search for lower electronic states, 2 runs (64 to 69 atoms): 61 to 108 s each on 16 vCPUs (Intel Xeon).", "RPBE single point on a slab in our DFT code, with a search for lower electronic states, 2 runs (64 to 69 atoms): 22 to 25 s each on 16 vCPUs (AMD EPYC, Intel Xeon).", "searches for saddles and their ends with a learned potential, and not DFT (69 atoms): 24 s on one shared H100.", "rev-vdW-DF2 force constants of an adsorbate by finite differences in our DFT code (69 atoms): 293 s on 16 vCPUs (Intel Xeon)."]}